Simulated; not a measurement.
{"formula": "Pb9O4Br10", "space_group": "P4/n", "property": "refractive index and optical absorption", "method": {"name": "r²SCAN with spin–orbit coupling, by independent particles, with the shift that would give HSE06's gap without the coupling, and without excitons, local fields or phonons", "program": "dft", "known_error": "In our tests it missed 15 measured gaps of compounds of Tl, Pb or Bi by 0.4 eV on average, mostly too low, and eight refractive indices were 4% too high."}, "notes": ["Each transition is smeared by 0.1 eV, which limits how well an onset is placed.", "In our tests on five halides of Tl or Pb, HSE06's gap with the coupling was 0.4 to 1.0 eV narrower than the measured one.", "The remaining notes are on the crystal's structure and ground state.", "The gap in r²SCAN+rVV10 is typically 20 to 30% too narrow, by our tests.", "With spin–orbit coupling a gap in r²SCAN+rVV10 is usually too narrow, so it needn't be nearer the real one than the gap without."], "caution": "The crystal's structure or ground state is in some doubt; see the notes after the results.", "values": {"refractive_index_at_long_wavelengths": 2.36, "electronic_permittivity": 5.55, "refractive_index_at_589_nm": 2.51, "refractive_index_at_589_nm_by_polarisation": {"across c": 2.54, "along c": 2.44}, "birefringence_at_long_wavelengths": 0.071, "birefringence_at_589_nm": 0.102, "abbe_number": 11, "onset_of_direct_absorption_at_1_per_μm_eV": 3.18, "onset_above_band_gap_eV": 0.13, "onset_of_direct_absorption_at_10_per_μm_eV": 3.45, "direct_absorption_at_589_nm_per_μm": 0, "efficiency_of_an_ideal_solar_cell_0.5_μm_thick_by_direct_absorption_percent": 2.9}, "structure": {"origin_choice": 2, "cell": {"a": 12.263, "c": 8.308}, "sites": [["Pb", "2c", 0.25, 0.25, 0.2173], ["Pb", "8g", 0.0081, 0.6778, 0.1881], ["Pb", "8g", 0.1093, 0.6977, 0.6462], ["O", "8g", 0.1403, 0.7063, 0.3739], ["Br", "2a", 0.25, 0.75, 0], ["Br", "2c", 0.25, 0.25, 0.8821], ["Br", "8g", 0.0421, 0.1228, 0.1253], ["Br", "8g", 0.0657, 0.1283, 0.5806]], "relaxed_in": "r²SCAN+rVV10", "starting_structure": "a calculated one from the Materials Project"}, "ground_state": {"method": "r²SCAN+rVV10", "program": "dft", "energy_above_hull_meV_per_atom": 0, "magnetic_order": "none"}, "notes_on_the_results": {"notes": ["Every transition is moved up by 0.49 eV, which without the coupling would make the least direct gap 3.71 eV, as in HSE06. The coupling narrows r²SCAN's least direct gap by 0.59 eV, to 2.62 eV, which the shift makes 3.12 eV. It narrows r²SCAN's band gap by 0.58 eV, and the same change turns the 3.63 eV in HSE06 into 3.05 eV.", "The polarisations' onsets lie close together: their spread, from where one reaches 1 per μm to where all do, is 0.05 eV.", "Up to 10 eV, the mean ε₂, smoothed by 0.1 eV, has a peak of 7.8 at 5.0 eV.", "Sunlight (AM1.5G) offers 1.6 mA/cm² above the band gap of 3.05 eV, of which a film 500 nm thick on a mirror, with no reflection at its front, absorbs 1.1 by direct transitions. With only the radiative loss of a perfect absorber with that gap, a film's efficiency would be 2.9%.", "Without the coupling, by the same functional and shift, absorption would reach 1 per μm at 3.80 eV, which is 0.17 eV above its band gap of 3.63 eV; the index at 589 nm would be 2.41; the Abbe number would be 14.9; a film's efficiency would be 0.3%.", "The remaining notes are on the crystal's structure and ground state.", "The ground state's band edges weren't searched for again with spin–orbit coupling, so its gap with that may be too wide."]}, "run_times": {"this_property": ["r²SCAN single point (46 atoms, 8 k-points): 28 s on 4 vCPUs (AMD EPYC).", "r²SCAN single point (46 atoms, 45 k-points): 13 s on 16 vCPUs (AMD EPYC).", "r²SCAN single point with band energies, 2 runs (46 atoms, 8 k-points): 27 s (bands at 20 k-points) and 43 s (bands at 36 k-points) on 16 vCPUs (AMD EPYC).", "HSE06 single point with band energies (46 atoms, 4 k-points, bands at 4 k-points): 41 s on 32 vCPUs (AMD EPYC).", "r²SCAN+SOC single point with band energies (46 atoms, 8 k-points, with a search for the band edges over many further k-points): 70 s on 16 vCPUs (AMD EPYC).", "r²SCAN+SOC single point with independent-particle optics (46 atoms, 16 k-points, 128-point k-mesh for the optics, 884 bands): 14 min on 16 vCPUs (AMD EPYC).", "r²SCAN single point with independent-particle optics, 2 runs (46 atoms, 16 k-points, 442 bands): 86 s (k·p interpolation between the k-points) and 1.8 min (128-point k-mesh for the optics) on 16 vCPUs (AMD EPYC).", "Together these used 5.6 vCPU-hours."]}}